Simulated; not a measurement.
{"formula": "BaAg2SnTeS3", "space_group": "P1", "property": "Raman spectrum", "method": {"name": "harmonic modes at Γ, from force constants by displacements in r²SCAN+rVV10, and Born charges and Raman tensors by perturbation theory in r²SCAN, with Placzek's formula for a powder's areas at 532 nm and 300 K, off resonance", "program": "The DFT code, with our own scripts for the modes, their symmetries and their areas", "known_error": "In our tests on 40 insulators, half of 110 measured Raman lines were met within 1.4%, and nine in ten within 7%; the line of largest area was the one that is measured strongest in 8 of 10 crystals (whose spectra we took from memory), and no efficiency was set against a measured one."}, "notes": ["Strongest means of largest area. Widths aren't calculated, and a narrow line may stand taller.", "Only a few kinds of bond are examined in naming a mode's motion, so it may also stretch others.", "Stability away from Γ wasn't calculated.", "The values leave out spin–orbit coupling.", "The remaining notes are on the crystal's structure and ground state.", "r²SCAN+rVV10 puts Cu's and Ag's filled d levels too high, so such a compound's gap is typically 0.6 to 1.1 eV too narrow, and can close."], "caution": "Some of these results are doubtful; see the notes after them.", "structure": {"cell": {"a": 6.389, "b": 6.461, "c": 6.669, "alpha": 112.55, "beta": 114.4, "gamma": 99.25}, "sites": [["Ag", "1a", 0, 0, 0], ["Ag", "1a", 0.3959, 0.3337, 0.018], ["Ba", "1a", 0.2113, 0.6538, 0.5408], ["Sn", "1a", 0.661, 0.1116, 0.4729], ["Te", "1a", 0.0372, 0.5102, 0.9189], ["S", "1a", 0.2908, 0.143, 0.4709], ["S", "1a", 0.6545, 0.1035, 0.1055], ["S", "1a", 0.7195, 0.7677, 0.5132]], "relaxed_in": "r²SCAN+rVV10", "starting_structure": "a calculated one from the Open Quantum Materials Database"}, "values": {"lines_allowed_by_symmetry": 21, "strongest_line_cm-1": 329, "strongest_line_percent_of_area": 33, "strongest_line_efficiency_1e-9_per_cm_per_sr": 4700, "total_efficiency_1e-9_per_cm_per_sr": 14000, "lines": [{"frequency_cm-1": 26, "symmetry": "A", "area_percent_of_strongest": null, "kinetic_energy_and_motion": "Ag 83%"}, {"frequency_cm-1": 41, "symmetry": "A", "area_percent_of_strongest": null, "kinetic_energy_and_motion": "Ag 44%, Ba 31%, Te 15%"}, {"frequency_cm-1": 47, "symmetry": "A", "area_percent_of_strongest": null, "kinetic_energy_and_motion": "Ag 44%, Ba 35%"}, {"frequency_cm-1": 54, "symmetry": "A", "area_percent_of_strongest": 10, "kinetic_energy_and_motion": "Ag 54%, Te 17%, Ba 16%"}, {"frequency_cm-1": 63, "symmetry": "A", "area_percent_of_strongest": 12, "kinetic_energy_and_motion": "Ag 63%, Ba 25%"}, {"frequency_cm-1": 72, "symmetry": "A", "area_percent_of_strongest": 7, "kinetic_energy_and_motion": "Ag 55%, Ba 23%"}, {"frequency_cm-1": 76, "symmetry": "A", "area_percent_of_strongest": 15, "kinetic_energy_and_motion": "Ag 52%, Sn 17%"}, {"frequency_cm-1": 87, "symmetry": "A", "area_percent_of_strongest": 2, "kinetic_energy_and_motion": "Sn 43%, Ba 27%"}, {"frequency_cm-1": 108, "symmetry": "A", "area_percent_of_strongest": 8, "kinetic_energy_and_motion": "Sn 46%, Ag 17%"}, {"frequency_cm-1": 115, "symmetry": "A", "area_percent_of_strongest": 6, "kinetic_energy_and_motion": "Te 48%, Ba 42%"}, {"frequency_cm-1": 128, "symmetry": "A", "area_percent_of_strongest": 4, "kinetic_energy_and_motion": "S 82%"}, {"frequency_cm-1": 147, "symmetry": "A", "area_percent_of_strongest": 3, "kinetic_energy_and_motion": "S 88%"}, {"frequency_cm-1": 157, "symmetry": "A", "area_percent_of_strongest": 15, "kinetic_energy_and_motion": "Ag 39%, Te 37%, S 21%"}, {"frequency_cm-1": 170, "symmetry": "A", "area_percent_of_strongest": 5, "kinetic_energy_and_motion": "S 85%"}, {"frequency_cm-1": 181, "symmetry": "A", "area_percent_of_strongest": 31, "kinetic_energy_and_motion": "S 82%; stretches Ag–S"}, {"frequency_cm-1": 186, "symmetry": "A", "area_percent_of_strongest": 41, "kinetic_energy_and_motion": "Sn 39%, Te 38%, S 21%"}, {"frequency_cm-1": 211, "symmetry": "A", "area_percent_of_strongest": 17, "kinetic_energy_and_motion": "S 70%, Ag 20%; stretches Ag–S"}, {"frequency_cm-1": 270, "symmetry": "A", "area_percent_of_strongest": 9, "kinetic_energy_and_motion": "S 81%, Ag 16%; stretches Ag–S"}, {"frequency_cm-1": 329, "symmetry": "A", "area_percent_of_strongest": 100, "kinetic_energy_and_motion": "S 93%; stretches Sn–S"}, {"frequency_cm-1": 343, "symmetry": "A", "area_percent_of_strongest": 7, "kinetic_energy_and_motion": "S 80%, Sn 20%; stretches Sn–S"}, {"frequency_cm-1": 347, "symmetry": "A", "area_percent_of_strongest": 7, "kinetic_energy_and_motion": "S 80%, Sn 19%; stretches Sn–S"}], "optical_modes_by_where_symmetry_allows_them": {"Raman and infrared": "21A"}, "mean_electronic_permittivity": 6.88}, "ground_state": {"method": "r²SCAN+rVV10", "program": "dft", "energy_above_hull_meV_per_atom": 56, "magnetic_order": "none"}, "notes_on_the_results": {"notes": ["Its lines under 50 cm⁻¹ aren't counted among the strongest, in the shares or in the efficiencies. They lie close to the laser's own line, and their areas go nearly as the inverse square of an unsure frequency. As calculated, and in percent of the strongest line above 50 cm⁻¹, those areas are 119 at 26, 9 at 41 and 12 at 47 cm⁻¹.", "In the vibration at 329 cm⁻¹, with the largest move of an atom taken as 0.1 Å, the first-order changes of length include +0.06 to +0.11 Å for Sn–S (2.40 to 2.41 Å long), −0.05 to −0.01 Å for Ag–S (2.44 to 2.90 Å long, and changing most at 2.69), −0.02 Å for Sn–Te (2.74 Å long) and −0.05 to +0.01 Å for Ba–S (3.28 to 3.63 Å long, and changing most at 3.29).", "For the three strongest lines above 50 cm⁻¹, the sites with at least 15% of the kinetic energy are: S2 (45%), S3 (31%) and S1 (17%) in the A line at 329 cm⁻¹; Sn (39%), Te (38%) and S3 (17%) in the A line at 186 cm⁻¹; S3 (42%) and S1 (39%) in the A line at 181 cm⁻¹. An element's sites are numbered in the structure's order.", "With a least direct gap of only 0.91 eV in r²SCAN+rVV10, the Raman strengths are rough, and in our test a gap of 1.2 eV gave ZnO the wrong strongest line. They grow fast as a gap narrows, so any error in the gap shows in them, and a laser of 2.33 eV that is near the real gap, or above it, gives other strengths, by resonance.", "Polar modes are given at their transverse frequencies, with only the Raman area that is scattered within about 15 cm⁻¹ of those. Their longitudinal and oblique waves scatter at other frequencies, up to 364 cm⁻¹, and are left out of the lines, the total and the shares."]}, "run_times": {"this_property": ["r²SCAN+rVV10 finite-difference Γ-point phonons with their ground state, 2 runs (8 atoms): 5.6 min (5×5×5 k-mesh) and 7.1 min (448 k-points) on 16 vCPUs.", "r²SCAN DFPT permittivity and Born charges with their ground state (8 atoms, 5×5×5 k-mesh, further k-points of its own for the field's response): 69 s on 16 vCPUs (Intel Xeon).", "r²SCAN DFPT Raman tensors and χ⁽²⁾ with their ground state (8 atoms, 4×4×4 k-mesh, 448-point k-mesh for the density and further k-points of its own for the field's response): 7.8 min on 16 vCPUs (AMD EPYC).", "Together these used 5.7 vCPU-hours."]}}